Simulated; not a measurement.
{"formula": "AgZrF6", "space_group": "P-1", "property": "magnetic ground state among collinear orders", "method": {"name": "r²SCAN", "program": "dft", "known_error": "On insulators without a U in our tests, it told rightly whether a magnet has a net moment or is an antiferromagnet in 124 of 135, missed measured ordered moments by 0.4 μB on average, and gave an order to 9 of 22 that really have none. Its competing phases and elements may have used one too. Put on one zero, their energies agreed within 0.13 meV per atom in nine of ten, but about one magnetic run in fifty ended in another state."}, "notes": ["The moments are spins alone, and a site's is that within a sphere whose radius is about 0.4 of its atom's shortest bond.", "A label such as F1 counts that element's sites, in the structure's order."], "caution": "Some of these results are doubtful; see the notes after them.", "structure": {"cell": {"a": 5.294, "b": 5.248, "c": 5.757, "alpha": 64.97, "beta": 88.95, "gamma": 61.38}, "sites": [["Ag", "1a", 0, 0, 0], ["Zr", "1f", 0.5, 0, 0.5], ["F", "2i", 0.139, 0.1198, 0.2611], ["F", "2i", 0.2415, 0.1522, 0.7366], ["F", "2i", 0.4237, 0.4489, 0.2774]], "relaxed_in": "r²SCAN", "starting_structure": "a calculated one from the Alexandria database"}, "values": {"magnetic_order": "antiferromagnetic", "kind_of_order_is_decided_in_this_method": true, "net_moment_μB_per_formula_unit": 0.0, "site_moments_μB": {"Ag": [0.63, -0.63], "F1": [0.07, -0.07], "F2": [0.08, -0.08]}, "list_of_orders": [{"order": "the ground state's order (spins opposed in all of the Ag–Ag pairs at 5.25 Å, all at 5.29 Å and none at 5.76 Å)", "energy_meV_per_magnetic_atom": -4.5}, {"order": "spins opposed in none of the Ag–Ag pairs at 5.25 Å, all at 5.29 Å and none at 5.76 Å", "energy_meV_per_magnetic_atom": -4.4}, {"order": "spins opposed in none of the Ag–Ag pairs at 5.25 Å, none at 5.29 Å and all at 5.76 Å", "energy_meV_per_magnetic_atom": -3.8}, {"order": "spins opposed in all of the Ag–Ag pairs at 5.25 Å, none at 5.29 Å and all at 5.76 Å", "energy_meV_per_magnetic_atom": -3.8}, {"order": "parallel spins", "energy_meV_per_magnetic_atom": 0}]}, "ground_state": {"method": "r²SCAN", "program": "dft", "energy_above_hull_meV_per_atom": 70}, "notes_on_the_results": {"notes": ["By their coarse meshes of k-points, the list's energies can be several meV off.", "Learned potentials relaxed some other structures of this formula and put them higher, and DFT didn't calculate them, so one may still be lower.", "Spins are opposed in all of the Ag–Ag pairs at 5.25 Å and in all at 5.29 Å. The spins form alternating (110) layers, 4.3 Å apart.", "This is the lowest state found from nine collinear starts. The list's distances and energies, per Ag, are from rougher runs with fewer k-points, on the structure relaxed from parallel spins. With the full k-points, and relaxed only where that promised a gain, this state lies 4.5 meV per Ag below parallel spins. Relaxing this order promised next to no gain, so its structure is the one to which the parallel start relaxed. The list leaves out further states, from −1.0 up.", "Without a U, the gap in r²SCAN of a compound with moments on an open d shell can be several times too narrow."]}}